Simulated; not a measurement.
{"material": "P2₁/m HfSe₃(001) on Immm CsS(011)", "family": "junctions of semiconductors and insulators", "design": {"substrate": "CsS", "film": "HfSe3", "fit": 1}, "method": "One abrupt interface between two stoichiometric slabs in vacuum, at 0 K, with the film strained to the substrate. Indices are on the axes of each space group's standard setting. Each crystal was relaxed beforehand in r²SCAN+rVV10 in VASP. The learned potential PET-MAD ranked its faces and endings, and with D3 chose the arrangement, and but for magnetic metals and some other magnets set the film's thinning and inner displacements and each slab's far face, which DFT holds as they are. r²SCAN+rVV10 in our DFT code (PAW, 480 eV, dipole correction) relaxed up to 6 Å on each side of the interface, and the same atoms of each slab alone, for up to three pairs of endings. The values are those of the pair with the highest work of separation less the cost of its two cuts, which is the potential's less what the bare slabs gain in DFT. Band edges are those of the unstrained bulk crystals in HSE06, plus any spin–orbit shift from r²SCAN in VASP, lined up by the atoms' potentials in each slab's middle, and followed to the interface along any field there.", "check_against_measurements": {"summary": "The valence offsets were compared with published measurements on 103 pairs, whatever face was measured, and the conduction offsets on 40, many of them derived from measured gaps. They were 0.91 and 0.93 eV off (root mean square). Half of the valence offsets were within 0.38 eV, but 19 missed by over 1 eV, and the worst by 3.9 eV. Sorted afterwards, those with a face that is said to be made neutral by a partly filled plane, or with a warning of a field, did no better than predicting no change, and those with a gap of over 6 eV were about 1.2 eV off. The work and the dipole are unchecked. About a fifth of the library was added after this comparison: most of its magnets, ordered alloys and semimetals, every crystal of over 24 atoms, and those with Pr, Nd or a noble gas.", "properties": {"valence offset": {"bar": "missed, with a mean error in a change of 0.92 eV, against a bar of 0.35 and 1.76 for predicting no change", "least_change_taken_as_resolved": "0.95 eV"}, "conduction offset": {"bar": "missed, with a mean error in a change of 0.70 eV, against a bar of 0.35 and 1.42 for predicting no change", "least_change_taken_as_resolved": "0.95 eV"}}}, "known_limit": "Our DFT code often warns that a k-mesh, which is shifted off Γ, lacks the crystal's symmetry. For 107 bulk crystals with that warning, the HSE06 gaps were within 0.1 eV of VASP's. Its effect on the slabs is untested.", "warnings": ["Nothing tests how far the two crystals would react in time, or whether this interface could be grown. Other faces, endings or oxygen contents can give very different values."], "caution": "Some of these results are doubtful; see the notes after them.", "substrate": {"formula": "CsS", "space_group": "Immm", "lattice_lengths_A": [5.132, 7.331, 8.886], "face": "(011)", "cells_in_the_ending": 1, "outer_planes_before_relaxing": "Cs, S at 0.5 Å, S at 2.1 Å, Cs at 2.7 Å", "on_the_relaxed_bare_face": "each element's outermost atom lies at a depth of 0.0 Å for Cs and 0.5 Å for S", "hse06_gap_eV": 2.7, "r2scan_rvv10_gap_without_spin_orbit_coupling_eV": 1.91, "spin_orbit_coupling_included": true, "bare_ionisation_energy_eV": 3.35, "bare_electron_affinity_eV": 0.65}, "film": {"formula": "HfSe3", "space_group": "P2_1/m", "lattice_lengths_A": [5.377, 3.723, 9.495], "face": "(001)", "cells_in_the_ending": 1, "outer_planes_before_relaxing": "Se₂, Hf at 1.6 Å, Se at 2.6 Å", "on_the_relaxed_bare_face": "each element's outermost atom lies at a depth of 0.0 Å for Se and 1.6 Å for Hf", "note": "The lattice lengths are the unstrained crystal's, and the bare levels the strained film's.", "hse06_gap_eV": 0.83, "r2scan_rvv10_gap_without_spin_orbit_coupling_eV": 0.45, "spin_orbit_coupling_included": true, "bare_ionisation_energy_eV": 5.66, "bare_electron_affinity_eV": 4.84}, "fit": "3 cells of HfSe₃(001) on 2 of CsS(011), with [100] along [100], in 59.1 Å² and 104 atoms; the film is strained by +3.1% and −4.5% in the plane and +0.4% along its normal", "values": {"valence_offset_eV": -0.54, "conduction_offset_eV": -2.42, "work_of_separation_J_per_m2": 0.26, "shortest_distance_across_A": 3.64, "interface_dipole_eV": 1.77, "alignment": "staggered (type II), with the lower conduction edge in HfSe₃ and the higher valence edge in CsS"}, "standard_errors": {"valence_offset_eV": 0.2, "conduction_offset_eV": 0.2, "interface_dipole_eV": 0.2}, "definitions": {"valence_offset_eV": "The film's valence edge less the substrate's.", "conduction_offset_eV": "The film's conduction edge less the substrate's.", "work_of_separation_J_per_m2": "The energy to part the interface into two relaxed slabs, with the film still strained.", "shortest_distance_across_A": "The shortest distance between an atom of the substrate and one of the film.", "interface_dipole_eV": "How far joining raises the film's levels against the substrate's, from where a common vacuum level puts them.", "standard_errors": "Rough allowances for tied endings, a field in a slab, charge in r²SCAN's bands or a semimetal's gap on the k-mesh. They aren't statistical, and leave out the method's own error."}, "search": ["the learned potential PET-MAD, with D3's dispersion, relaxed 32 placings, and has a work of separation of 0.44 J/m² for this one", "CsS ends, before relaxing and in one cell of its face, in Cs, S at 0.5 Å, S at 2.1 Å, Cs at 2.7 Å", "HfSe₃ ends, before relaxing and in one cell of its face, in Se₂, Hf at 1.6 Å, Se at 2.6 Å"], "other_endings": [], "bonding": "shortest distance across 3.64 Å (Se–Cs, the film's atom first); contacts within 1.17 times their covalent radii and 0.7 Å of both atoms' shortest: Se–Cs 10.1 per nm² at 3.64–3.93 Å", "structure": {"cell_A": [[5.132, 0.0, 0.0], [0.0, 11.519, 0.0], [0.0, 0.0, 61.44]], "symbols": "Cs S S Cs Cs S S Cs Cs S S Cs Cs S S Cs Cs S S Cs Cs S S Cs Cs S S Cs Cs S S Cs Se Se Hf Se Se Hf Se Se Se Se Hf Se Se Hf Se Se Se Se Hf Se Se Hf Se Se Se Se Hf Se Se Hf Se Se Se Se Hf Se Se Hf Se Se Se Se Hf Se Se Hf Se Se Se Se Hf Se Se Hf Se Se Se Se Hf Se Se Hf Se Se Se Se Hf Se Se Hf Se Se", "substrate_atoms": 32, "positions_from_the_learned_potential_A": [[5.13, 2.55, 6.71], [2.56, 0.3, 7.21], [2.56, 1.63, 8.86], [2.56, 5.11, 9.36], [2.57, 1.47, 12.36], [2.57, 4.95, 12.88], [0.0, 0.53, 14.5], [0.0, 4.0, 15.02], [0.0, 0.38, 18.01], [0.0, 3.85, 18.53], [0.0, 5.19, 20.15], [2.57, 2.91, 20.67], [5.03, 4.97, 23.73], [2.46, 2.69, 24.14], [2.46, 4.01, 25.75], [5.02, 1.84, 26.66], [2.56, 8.31, 6.71], [5.12, 6.06, 7.21], [5.12, 7.39, 8.86], [5.12, 10.87, 9.36], [0.0, 7.23, 12.36], [0.0, 10.7, 12.88], [2.57, 6.29, 14.5], [2.57, 9.76, 15.02], [2.57, 6.14, 18.01], [2.57, 9.61, 18.53], [2.57, 10.95, 20.15], [0.0, 8.67, 20.67], [2.47, 10.77, 23.76], [5.03, 8.49, 24.08], [5.03, 9.73, 25.76], [2.47, 7.52, 26.37], [1.45, 5.72, 54.73], [3.83, 5.72, 54.73], [2.65, 7.64, 53.17], [0.08, 7.63, 52.09], [2.64, 5.72, 51.2], [0.08, 5.72, 50.15], [4.04, 7.5, 48.55], [1.24, 7.77, 48.52], [2.65, 5.62, 45.28], [5.0, 5.82, 45.28], [3.83, 7.63, 43.69], [1.26, 7.63, 42.64], [3.82, 5.72, 41.73], [1.26, 5.72, 40.69], [0.08, 7.5, 39.09], [2.42, 7.77, 39.07], [3.83, 5.62, 35.82], [1.04, 5.82, 35.83], [5.0, 7.63, 34.23], [2.44, 7.63, 33.16], [5.01, 5.71, 32.3], [2.44, 5.71, 31.19], [1.14, 7.64, 29.72], [3.74, 7.63, 29.71], [1.45, 9.56, 54.73], [3.83, 9.56, 54.73], [2.65, 11.48, 53.17], [0.08, 11.47, 52.09], [2.64, 9.56, 51.2], [0.08, 9.56, 50.15], [4.04, 11.34, 48.55], [1.24, 0.09, 48.52], [2.65, 9.46, 45.28], [5.0, 9.66, 45.28], [3.83, 11.47, 43.69], [1.26, 11.47, 42.64], [3.82, 9.56, 41.73], [1.26, 9.56, 40.69], [0.08, 11.34, 39.09], [2.42, 0.09, 39.07], [3.83, 9.46, 35.82], [1.04, 9.66, 35.83], [5.0, 11.47, 34.23], [2.44, 11.48, 33.15], [5.01, 9.56, 32.3], [2.44, 9.56, 31.18], [1.15, 11.47, 29.67], [3.72, 11.46, 29.66], [1.45, 1.88, 54.73], [3.83, 1.88, 54.73], [2.65, 3.8, 53.17], [0.08, 3.79, 52.09], [2.64, 1.88, 51.2], [0.08, 1.88, 50.15], [4.04, 3.66, 48.55], [1.24, 3.93, 48.52], [2.65, 1.78, 45.28], [5.0, 1.98, 45.28], [3.83, 3.79, 43.69], [1.26, 3.79, 42.64], [3.82, 1.88, 41.73], [1.26, 1.88, 40.69], [0.08, 3.66, 39.09], [2.42, 3.93, 39.07], [3.83, 1.78, 35.82], [1.04, 1.98, 35.83], [5.0, 3.79, 34.23], [2.44, 3.79, 33.16], [5.01, 1.87, 32.29], [2.44, 1.88, 31.17], [1.16, 3.81, 29.67], [3.72, 3.8, 29.66]], "relaxed_positions_A": [[5.13, 2.55, 6.71], [2.56, 0.3, 7.21], [2.56, 1.63, 8.86], [2.56, 5.11, 9.36], [2.57, 1.47, 12.36], [2.57, 4.95, 12.88], [0.0, 0.53, 14.5], [0.0, 4.0, 15.02], [0.0, 0.38, 18.01], [0.0, 3.85, 18.53], [0.0, 5.19, 20.15], [2.57, 2.91, 20.67], [5.04, 4.99, 23.69], [2.47, 2.7, 24.18], [2.47, 4.05, 25.78], [5.03, 1.83, 26.52], [2.56, 8.31, 6.71], [5.12, 6.06, 7.21], [5.12, 7.39, 8.86], [5.12, 10.87, 9.36], [0.0, 7.23, 12.36], [0.0, 10.7, 12.88], [2.57, 6.29, 14.5], [2.57, 9.76, 15.02], [2.57, 6.14, 18.01], [2.57, 9.61, 18.53], [2.57, 10.95, 20.15], [0.0, 8.67, 20.67], [2.47, 10.8, 23.69], [5.04, 8.51, 24.11], [5.04, 9.8, 25.77], [2.47, 7.54, 26.28], [1.46, 5.72, 54.74], [3.83, 5.71, 54.73], [2.65, 7.64, 53.18], [0.08, 7.63, 52.1], [2.65, 5.71, 51.21], [0.08, 5.71, 50.16], [4.04, 7.5, 48.56], [1.24, 7.77, 48.53], [2.65, 5.61, 45.29], [5.0, 5.82, 45.29], [3.83, 7.63, 43.69], [1.27, 7.63, 42.64], [3.83, 5.71, 41.74], [1.26, 5.71, 40.7], [0.08, 7.5, 39.1], [2.42, 7.77, 39.07], [3.83, 5.61, 35.83], [1.05, 5.82, 35.83], [5.01, 7.63, 34.24], [2.44, 7.63, 33.18], [5.01, 5.71, 32.3], [2.44, 5.72, 31.21], [1.17, 7.64, 29.69], [3.71, 7.62, 29.7], [1.46, 9.56, 54.74], [3.83, 9.55, 54.73], [2.65, 11.48, 53.18], [0.08, 11.47, 52.1], [2.65, 9.55, 51.21], [0.08, 9.55, 50.16], [4.04, 11.34, 48.56], [1.24, 0.09, 48.53], [2.65, 9.45, 45.29], [5.0, 9.66, 45.29], [3.83, 11.47, 43.69], [1.27, 11.47, 42.64], [3.83, 9.55, 41.74], [1.26, 9.55, 40.7], [0.08, 11.34, 39.1], [2.42, 0.09, 39.07], [3.83, 9.45, 35.83], [1.05, 9.66, 35.83], [5.01, 11.47, 34.24], [2.44, 11.47, 33.16], [5.01, 9.56, 32.29], [2.44, 9.54, 31.21], [1.22, 11.48, 29.64], [3.65, 11.45, 29.62], [1.46, 1.88, 54.74], [3.83, 1.87, 54.73], [2.65, 3.8, 53.18], [0.08, 3.79, 52.1], [2.65, 1.87, 51.21], [0.08, 1.87, 50.16], [4.04, 3.66, 48.56], [1.24, 3.93, 48.53], [2.65, 1.77, 45.29], [5.0, 1.98, 45.29], [3.83, 3.79, 43.69], [1.27, 3.79, 42.64], [3.83, 1.87, 41.74], [1.26, 1.87, 40.7], [0.08, 3.66, 39.1], [2.42, 3.93, 39.07], [3.83, 1.77, 35.83], [1.05, 1.98, 35.83], [5.01, 3.79, 34.24], [2.44, 3.79, 33.17], [5.01, 1.87, 32.28], [2.44, 1.88, 31.21], [1.23, 3.81, 29.62], [3.66, 3.78, 29.64]], "largest_force_eV_per_A": 0.072}, "notes_on_the_results": {"warnings": ["In r²SCAN's narrower gaps the two crystals' bands overlap, so charge that passes between them may make the offsets too small.", "The calculated cell of CsS differs in shape from its measured one by over 5%, so the fit and the strains may not be the real crystal's."]}, "run_times": ["structure search with the learned potential PET-MAD and D3 (104 atoms): 85 s on 16 vCPUs (Intel Xeon).", "r²SCAN+rVV10 potentials and edges of a bulk crystal in our DFT code, 2 runs (4 to 8 atoms): 5 to 6 s each on 16 vCPUs (AMD EPYC).", "HSE06 band edges of a bulk crystal in our DFT code, 2 runs (4 to 8 atoms): 7 to 15 s each on 16 vCPUs (AMD EPYC).", "r²SCAN+rVV10 relaxation of a slab in our DFT code, 3 runs (32 to 104 atoms): 51 to 1,247 s each on 16 vCPUs (Intel Xeon).", "r²SCAN+rVV10 single point of a slab in our DFT code, 3 runs (32 to 104 atoms): 21 to 228 s each on 16 vCPUs (AMD EPYC, Intel Xeon)."]}